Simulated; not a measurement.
{"formula": "Y3Ni3Si", "space_group": "C2/m", "property": "relaxed structure and formation energy", "method": {"name": "r²SCAN", "program": "dft", "known_error": "On alloys and other crystals with few anions or none in our tests, it missed measured formation enthalpies by 0.05 eV per atom and volumes by 1.5% on average. Its competing phases and elements may have used any of our builds. Put on one zero, their energies agreed within 0.13 meV per atom in nine of ten, but about one magnetic run in fifty ended in another state."}, "notes": ["A learned potential took the relaxation's first steps, and DFT finished it. No distortion of lower symmetry was looked for, except any that an order of spins or orbitals brings, so the crystal may be unstable against one.", "The hull is built from a list of measured and predicted phases of these elements, in the same method. Most of those were relaxed by a learned potential and then loosely by DFT, which in a few left the potential's cell as it was.", "In our tests the cohesive energies of 22 transition metals missed by 0.4 eV per atom on average, and a compound carries its elements' errors in proportion.", "The states at the Fermi level are averaged over about 0.1 eV.", "A label such as Y1 counts that element's sites, in the structure's order.", "The formation energy is relative to hcp Y (ferromagnetic in r²SCAN, unlike the real metal; the moments lower that metal by about 40 meV per Y atom), ferromagnetic fcc Ni and diamond Si.", "Our list of phases has no other structure of this formula, so none was compared."], "structure": {"cell": {"a": 10.236, "b": 3.916, "c": 14.064, "beta": 108.53}, "sites": [["Y", "4i", 0.0211, 0, 0.3851], ["Y", "4i", 0.105, 0, 0.9231], ["Y", "4i", 0.2417, 0, 0.2268], ["Ni", "4i", 0.3186, 0, 0.4654], ["Ni", "4i", 0.3993, 0, 0.9242], ["Ni", "4i", 0.4564, 0, 0.7657], ["Si", "4i", 0.2633, 0, 0.6133]], "relaxed_in": "r²SCAN", "before_relaxation": {"source": "a calculated one from the Alexandria database", "space_group": "C2/m", "cell": {"a": 10.249, "b": 3.93, "c": 14.145, "beta": 108.41}, "sites": [["Y", "4i", 0.0206, 0, 0.3849], ["Y", "4i", 0.1057, 0, 0.9232], ["Y", "4i", 0.2425, 0, 0.2278], ["Ni", "4i", 0.3241, 0, 0.4656], ["Ni", "4i", 0.3972, 0, 0.9243], ["Ni", "4i", 0.458, 0, 0.7658], ["Si", "4i", 0.2634, 0, 0.6132]]}}, "values": {"formation_energy_eV_per_atom": -0.544, "energy_above_hull_meV_per_atom": 29, "cohesive_energy_eV_per_atom": 4.97, "band_gap_eV": 0.0, "states_at_fermi_level_per_eV_per_atom": 0.75, "unenhanced_sommerfeld_coefficient_mJ_per_K2_per_mol_of_atoms": 1.76, "density_g_per_cm3": 5.85, "volume_Å3_per_atom": 19.09, "magnetic_order": "none", "dimensions_of_bonding": 3, "is_polar": false, "nearest_neighbours_Å": {"Ni–Si": 2.27, "Ni–Ni": 2.45, "Y–Ni": 2.84}, "neighbours": {"Y1": "7 Ni at 2.89 to 3.30 Å, 3 Si (1 at 2.92 and 2 at 2.94 Å) and 4 Y (1 at 3.40, 2 at 3.59 and 1 at 3.64 Å) [1 more Si at 3.38 Å]", "Y2": "7 Ni at 2.88 to 3.01 Å and 6 Y (2 at 3.50, 2 at 3.58 and 2 at 3.64 Å)", "Y3": "6 Ni at 2.84 to 3.19 Å, 2 Si at 2.99 Å and 6 Y at 3.50 to 3.64 Å", "Ni1": "3 Si (2 at 2.27 and 1 at 2.32 Å), 2 Ni at 2.76 Å and 6 Y at 2.89 to 3.30 Å", "Ni2": "2 Ni at 2.45 and 2.48 Å (114° apart) and 7 Y at 2.88 to 3.01 Å", "Ni3": "1 Si at 2.41 Å, 1 Ni at 2.48 Å (Si–Ni–Ni 116°) and 7 Y at 2.84 to 3.06 Å", "Si": "4 Ni (2 at 2.27, 1 at 2.32 and 1 at 2.41 Å) and 5 Y (1 at 2.92, 2 at 2.94 and 2 at 2.99 Å) [1 more Y at 3.38 Å]"}, "shortest_distances_of_other_pairs_Å": {"Si–Si": 3.68}, "lowest_mixture_of_other_formulas": [{"formula": "YNi", "space_group": "Pnma", "share_of_atoms": 0.571, "formation_energy_eV_per_atom": -0.374, "structure_is_from": "the Materials Project"}, {"formula": "YNiSi", "space_group": "I4_1md", "share_of_atoms": 0.429, "formation_energy_eV_per_atom": -0.839, "structure_is_by_analogy": true}], "energy_above_that_mixture_meV_per_atom": 29}, "notes_on_the_results": {"notes": ["The relaxed crystal is itself among the listed phases, one from Alexandria.", "No lower state came from starting with parallel or opposed spins."]}, "run_times": {"relaxation_and_ground_state": ["The learned potential PET-OMat, first guess at the structure, which DFT may not use (14 atoms): 11 s on 4 vCPUs (AMD EPYC).", "r²SCAN single point, 2 runs (14 atoms): 18 s (120 k-points, light settings) and 28 s (36 k-points, spin-polarised) on 4 vCPUs (AMD EPYC).", "r²SCAN single point, 9 runs: from 14 s (14 atoms, 120 k-points, spin-polarised, light settings) to 31 s (28 atoms, 60 k-points, spin-polarised, light settings) on 16 vCPUs, summing to 3.1 min.", "r²SCAN relaxation (14 atoms, 144 k-points, 7 steps): 22 s on 16 vCPUs (AMD EPYC).", "r²SCAN single point with band energies (14 atoms, 200 k-points, bands at 253 k-points): 29 s on 16 vCPUs (AMD EPYC).", "Together these used 68 vCPU-minutes."]}}